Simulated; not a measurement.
{"formula": "Ge4TeSe3", "space_group": "R3m", "property": "vacancy", "of": {"defect": "Te vacancy", "charge": 0}, "method": {"name": "r²SCAN+rVV10 supercell, relaxed in a fixed cell", "program": "dft", "known_error": "In 25 pure metals the vacancy's energy was 0.3 eV from the measured one on average and up to 1.1 eV off, and five vacancies other than O's in compounds with a gap were 0.2 to 1.1 eV too low; no alloy or metallic compound was checked, and of magnetic compounds only two oxides, whose O vacancies were 0.3 and 0.9 eV too high."}, "notes": ["It is in a supercell of 64 atoms that repeats every 11.6 Å.", "In the compound the chemical potential of Te is at most its element's, and wherever it is lower, the vacancy costs less by as much.", "Only the neutral defect was calculated, though in a crystal with a gap a charged one may cost less.", "The values leave out spin–orbit coupling.", "The remaining notes are on the crystal's structure and ground state.", "The ground state's two gaps alone don't show whether spin–orbit coupling has inverted the bands.", "With spin–orbit coupling a gap in r²SCAN+rVV10 is usually too narrow, unless the bands are inverted, so it needn't be nearer the real one than the gap without."], "caution": "Some of these results are doubtful; see the notes after them.", "values": {"formation_energy_with_its_atom_put_in_its_element_eV": 1.61, "element_as": "trigonal Te (space group P3_121)", "change_of_net_moment_muB": 0.0}, "structure": {"cell": {"a": 7.955, "c": 10.702}, "sites": [["Ge", "3a", 0, 0, 0], ["Ge", "9b", 0.1599, 0.8401, 0.3338], ["Te", "3a", 0, 0, 0.5296], ["Se", "9b", 0.1672, 0.8328, 0.8763]], "relaxed_in": "r²SCAN+rVV10", "starting_structure": "an ordered model of a disordered alloy, made by putting other elements into a structure from the Materials Project or the Crystallography Open Database and relaxing it with the learned potential PET-OMat"}, "ground_state": {"method": "r²SCAN+rVV10", "program": "dft", "energy_above_hull_meV_per_atom": 65, "magnetic_order": "none"}, "notes_on_the_results": {"notes": ["With no atom moved, it would take 2.29 eV in a run without spin, and perhaps far less with spin. In the unrelaxed cell, electrons or holes crowd the bands, for which our own rough estimate has taken 0.11 eV off. Without such corrections, relaxing gains 0.78 eV.", "Relaxing moves the nearest atoms: 6 Ge by between 0.42 Å inwards and 0.09 Å outwards. The distances that shorten by 0.4 Å or more, to under 3.6 Å, are 3 Ge–Ge from 3.82 to 2.91 Å.", "The crystal's gap in r²SCAN+rVV10 is 0.22 eV, and the vacancy leaves no level deep in it, and no free electrons or holes. Its filled levels lie in the valence band or near it, so any electrons that it frees lie that low, which doesn't rule out a deep donor.", "A learned potential (PET-OMat) gave DFT its first guess. It also pushed the atoms around this vacancy to look for other minima, and the lowest that it reached in that way led DFT to a higher form. From the undistorted crystal, DFT reached the same energy. Also relaxed: the same site from a pushed guess, 0.24 eV higher (its largest move is Ge's 1.14 Å and its shortest new contact is Ge–Ge at 3.01 Å).", "The remaining notes are on the crystal's structure and ground state.", "In r²SCAN+rVV10, a gap as narrow as this crystal's is often half the real one, or less."]}, "run_times": {"this_property": ["The learned potential PET-OMat, relaxations of a supercell with a vacancy (63 atoms, 1 defect position): 36 s on 16 vCPUs (Intel Xeon).", "r²SCAN+rVV10 relaxation in a fixed cell, 4 runs (2×2×2 k-mesh): from 43 s (63 atoms, 5 steps) to 78 s (63 atoms, 9 steps) on 16 vCPUs (AMD EPYC), summing to 3.9 min.", "r²SCAN+rVV10 single point, 9 runs: from 25 s (63 atoms, 2×2×2 k-mesh) to 2.2 min (64 atoms, 32 k-points) on 16 vCPUs (AMD EPYC), summing to 8.3 min.", "r²SCAN+rVV10 single point, 2 runs (8 atoms): 8 s (4×4×4 k-mesh) and 14 s (256 k-points) on 4 vCPUs (AMD EPYC).", "Together these used 3.4 vCPU-hours.", "Its runs, timed or not, include those on the perfect crystal, but not any shared ones behind its element's energy."]}}